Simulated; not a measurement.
{"formula": "MgZnO2", "space_group": "Pmc2_1", "property": "a dopant's or impurity's charge states, levels and formation energy", "of": {"defect": "Ge on Mg's site"}, "series": ["Guests on Mg's site in MgZnO2 (Pmc2_1)", "Ge on Mg's site in different crystals"], "results": {"r²SCAN": {"method": {"name": "r²SCAN supercell at one k-point, searched from several starting structures in PBEsol, corrected for its size, and set against HSE06's band edges, with the energies of the states that are stable or nearly so from a larger supercell of 160 atoms", "program": "VASP 6.6.1 for the supercells and the alignment of the band edges, and our DFT code for the host's permittivities, gap in HSE06 and competing phases, with our own scripts for the search, the relaxations and the size correction", "known_error": "As it's run here, against 16 measured levels of s and p elements on a site (12 in Si or Ge), this method was 0.09 eV off on average, or 7% of the gap (34% at worst), where guessing mid-gap is 31% off. That passed our mark. It gave no value for 2 more. The tests of the method as it's run here weren't blind: the calculation, and our rules for which values count, were refined after results on those cases had been seen, though nothing was fitted to them. Formation energies were checked only for 8 interstitial 3d metals in Si, and were 0.43 eV (16%) from measured ones on average, and mostly too low.", "formation_energies": "They are VASP's, all lowered by 0.30 eV, which is our DFT code's difference from it on single points at a charge of +2, each with its own elements. That is because VASP's PAW files here are lighter. The codes' difference can change with the guest's valence and bonds, so at another charge most of that shift may not apply."}, "values": {"host_band_gap_in_HSE06_eV": 3.87, "stable_charges": null, "transition_levels": [{"charges": "+2/+1", "above_valence_band_eV": null, "below_conduction_band_eV": null}], "formation_energy_with_fermi_level_at_valence_band_top_eV": {"+2": -5.06, "+1": null}, "formation_energy_with_fermi_level_in_mid_gap_eV": -1.19, "growth_for_these_energies": {"favours_the_defect": "most", "chemical_potentials_from_elements_at_0_K_eV": {"Ge": 0.0, "Mg": -2.89}, "in_equilibrium_with": ["the phases into which the crystal would decompose, in its place", "elemental Ge", "solid Mg₃GeO₅ (structure from our own calculations)", "solid MgO from the Materials Project"]}}, "bader_charges": {"method": "Bader's partition of r²SCAN's density in our DFT code, on VASP's structures and spins, in units of e. They are usually much smaller than formal charges.", "by_the_cell's_charge": {"+2": {"guest": 2.43, "atom_that_it_replaces": 1.74, "nearest_neighbours": [{"element": "O", "count": 4, "mean_charge": -1.37, "in_the_perfect_crystal": -1.5}]}, "0": {"guest": 1.31, "atom_that_it_replaces": 1.74, "nearest_neighbours": [{"element": "O", "count": 3, "mean_charge": -1.39, "in_the_perfect_crystal": -1.5}]}}}, "second_code": {"method": "Our DFT code repeated the stable states in r²SCAN as single points on VASP's structures and spins, with its own PAW files and its own energies of the elements. It then searched each for a lower electronic state, with the spin free and the atoms held. The structures, the band edges, any change in a larger supercell and any hydrogen-like estimate are taken from the first calculation, so those aren't checked.", "formation_energy_from_the_elements_in_mid_gap": {"dft_eV": 1.69, "difference_as_percent": -15.0}, "search_by_charge": {"+2": "It found no state more than 0.05 eV lower.", "0": "It found no state more than 0.05 eV lower."}}}, "HSE06": {"method": {"name": "HSE06 supercell at one k-point, with the atoms relaxed from where r²SCAN left them after a search in PBEsol, and corrected for its size, with r²SCAN's changes of energy in a larger supercell of 160 atoms", "program": "Our DFT code, after the semilocal runs in VASP 6.6.1, with our own scripts for the search, the relaxations and the size correction", "known_error": "As it's run here, against 18 measured levels of s and p elements on a site (13 in Si or Ge), this method was 0.08 eV off on average, or 9% of the gap (36% at worst), and mostly too high, where guessing mid-gap is 32% off. That passed our mark. The tests of the method as it's run here weren't blind: the calculation, and our rules for which values count, were refined after results on those cases had been seen, though nothing was fitted to them."}, "values": {"host_band_gap_eV": 3.87, "stable_charges": null, "transition_levels": [{"charges": "+2/0", "above_valence_band_eV": null, "below_conduction_band_eV": null}]}}, "DD-RSH-CAM": {"method": {"name": "DD-RSH-CAM supercell at one k-point, with the atoms relaxed from where r²SCAN left them after a search in PBEsol, and corrected for its size, with r²SCAN's changes of energy in a larger supercell of 160 atoms", "program": "Our DFT code, after the semilocal runs in VASP 6.6.1, with our own scripts for the search, the relaxations and the size correction", "known_error": "As it's run here, against 16 measured levels of s and p elements on a site (13 in Si or Ge), this method was 0.10 eV off on average, or 10% of the gap (42% at worst), and mostly too high, where guessing mid-gap is 31% off. That passed our mark. It gave no value for 2 more. The tests of the method as it's run here weren't blind: the calculation, and our rules for which values count, were refined after results on those cases had been seen, though nothing was fitted to them."}, "values": {"host_band_gap_eV": 5.73, "stable_charges": null, "transition_levels": [{"charges": "+2/0", "above_valence_band_eV": null, "below_conduction_band_eV": null}]}}}, "formation_energy_from_the_elements_in_mid_gap": {"about": "The guest comes from its element at 0 K, and any atom that it replaces returns to its own, so no compound limits their chemical potentials. The Fermi level is in the middle of HSE06's gap, and each method has its own lowest charge there. The elements have r²SCAN's structures and magnetic orders in each method, but for weak moments and moves worth under 0.05 eV, and any change that r²SCAN found in a larger supercell is added in each. Unless it's noted otherwise, the r²SCAN and rev-vdW-DF2 values are VASP's, shifted by our DFT code's difference from it on single points in r²SCAN. The HSE06 value comes from the same code and supercells as its levels, with no dispersion forces. The rev-vdW-DF2 value comes from single points in VASP on r²SCAN's structures and spins, at each charge within 0.5 eV of the lowest in r²SCAN. HSE06's and rev-vdW-DF2's formation energies haven't been checked against measurements. The shift of VASP's values is 0.30 eV downwards.", "r²SCAN": {"program": "VASP, shifted towards our DFT code", "charge": 2, "energy_eV": 1.69}, "HSE06": {"program": "our DFT code", "charge": 2, "energy_eV": 1.45, "by_charge_with_fermi_level_at_valence_band_top_eV": {"+2": -2.41}}, "rev-vdW-DF2": {"program": "VASP, shifted towards our DFT code", "charge": 2, "energy_eV": 1.75}, "agreement": {"on_the_sign": "they agree", "spread_eV": 0.3, "spread_as_percent_of_the_mean_size": 18}}, "explaining_quantities": {"about": "These are for the first supercell, and the charges that came out stable, except those whose energy is only an estimate. Each functional relaxes from the last one's structure, and stops once it's predicted to gain under 8 meV more (16 in r²SCAN, after its first step), so distances may be a few hundredths of an Å off its own minimum, or still the last one's. One k-point can split bonds that should be equal, by as much as 6% for a soft centre in a narrow gap, and so a splitting of that size doesn't show a real distortion. A guest's move off its site may be false too. Orbitals are Kohn–Sham ones at the supercell's one k-point, which misses the band edges, and count from that functional's own valence-band top with no correction for the cell's charge, so they aren't transition levels. The nearest atoms needn't all be bonded.", "host_band_edges_on_r²SCAN's_structure_with_the_mean_potentials_aligned": {"r²SCAN": {"valence_band_top_eV": 0.0, "conduction_band_bottom_eV": 2.66}, "HSE06": {"valence_band_top_eV": -0.92, "conduction_band_bottom_eV": 2.95}}, "host_static_permittivity_in_r²SCAN_principal_values": [6.5, 6.9, 7.7], "r²SCAN": {"moments_and_shares": "within VASP's atomic spheres", "nearest_atoms_of_the_replaced_atom_Å": {"O": [1.96, 1.96, 1.97, 1.97]}, "by_charge": {"+2": {"is_settled": false, "nearest_atoms_Å": {"O": [1.79, 1.79, 1.79, 1.79]}, "guest_off_its_site_Å": 0.03, "largest_move_of_a_host_atom_Å": 0.19, "the_cell's_moment_μB": 0, "highest_filled_orbital": {"eV": -0.19, "percent_on_the_guest": 0}, "lowest_empty_orbital": {"eV": 3.1, "percent_on_the_guest": 6}}, "0": {"is_settled": false, "nearest_atoms_Å": {"O": [1.95, 1.95, 1.95, 2.77]}, "guest_off_its_site_Å": 0.07, "largest_move_of_a_host_atom_Å": 0.86, "the_cell's_moment_μB": 0, "highest_filled_orbital": {"eV": 1.37, "percent_on_the_guest": 29}, "lowest_empty_orbital": {"eV": 3.59, "percent_on_the_guest": 5}}}}, "HSE06": {"moments_and_shares": "Hirshfeld's and Voronoi's, in our DFT code", "nearest_atoms_of_the_replaced_atom_Å": {"O": [1.96, 1.96, 1.97, 1.98]}, "by_charge": {"+2": {"is_settled": false, "nearest_atoms_Å": {"O": [1.77, 1.77, 1.77, 1.78]}, "guest_off_its_site_Å": 0.03, "largest_move_of_a_host_atom_Å": 0.2, "the_cell's_moment_μB": 0, "highest_filled_orbital": {"eV": -0.2, "percent_on_the_guest": 0}, "lowest_empty_orbital": {"eV": 4.38, "percent_on_the_guest": 4}}, "0": {"is_settled": false, "nearest_atoms_Å": {"O": [1.92, 1.92, 1.93, 2.8]}, "guest_off_its_site_Å": 0.08, "largest_move_of_a_host_atom_Å": 0.89, "the_cell's_moment_μB": 0, "highest_filled_orbital": {"eV": 1.87, "percent_on_the_guest": 34}, "lowest_empty_orbital": {"eV": 4.81, "percent_on_the_guest": 3}}}}, "DD-RSH-CAM": {"moments_and_shares": "Hirshfeld's and Voronoi's, in our DFT code", "nearest_atoms_of_the_replaced_atom_Å": {"O": [1.96, 1.96, 1.96, 1.97]}, "by_charge": {"+2": {"is_settled": false, "nearest_atoms_Å": {"O": [1.76, 1.76, 1.76, 1.76]}, "guest_off_its_site_Å": 0.03, "largest_move_of_a_host_atom_Å": 0.21, "the_cell's_moment_μB": 0, "highest_filled_orbital": {"eV": -0.24, "percent_on_the_guest": 0}, "lowest_empty_orbital": {"eV": 6.28, "percent_on_the_guest": 3}}, "0": {"is_settled": false, "nearest_atoms_Å": {"O": [1.89, 1.9, 1.9, 2.89]}, "guest_off_its_site_Å": 0.04, "largest_move_of_a_host_atom_Å": 0.94, "the_cell's_moment_μB": 0, "highest_filled_orbital": {"eV": 2.48, "percent_on_the_guest": 40}, "lowest_empty_orbital": {"eV": 6.69, "percent_on_the_guest": 3}}}}}, "structure": {"host": {"relaxed_in": "r²SCAN", "relaxed_by": "our DFT code", "cell": {"a": 3.265, "b": 5.614, "c": 5.153}, "sites": [["Mg", "2a", 0, 0.1706, 0], ["Zn", "2b", 0.5, 0.333, 0.5002], ["O", "2a", 0, 0.1638, 0.6163], ["O", "2b", 0.5, 0.3324, 0.1146]], "starting_structure": "an ordered model of a disordered alloy, made by putting other elements into a structure from the Materials Project or the Crystallography Open Database and relaxing it with the learned potential PET-OMat"}, "defect_in_r²SCAN": {"supercell_vectors_Å": [[-6.529, 5.614, 5.153], [-6.529, 5.614, -5.153], [-6.529, -5.614, 5.153]], "the_16_nearest_atoms_from_the_guest_by_charge_Å": {"+2, not settled": [["O", 1.48, 0.84, 0.54], ["O", -1.48, 0.84, 0.54], ["O", 0.0, -1.69, 0.58], ["O", 0.0, -0.02, -1.79], ["O", 0.0, -0.02, 3.17], ["Mg", 0.0, -1.93, -2.58], ["Mg", 0.0, -1.9, 2.62], ["Zn", 1.7, 0.97, -2.6], ["Zn", -1.7, 0.97, -2.6], ["Zn", 1.63, 0.93, 2.68], ["Zn", -1.64, 0.93, 2.67], ["Mg", 3.28, 0.0, 0.01], ["Mg", -3.28, 0.0, 0.01], ["Zn", 1.62, 2.88, 0.0], ["Zn", -1.62, 2.88, 0.0], ["Zn", -1.71, -2.85, -0.01]], "0, not settled": [["O", 0.0, -1.77, 0.83], ["O", 1.55, 0.89, 0.79], ["O", -1.54, 0.89, 0.8], ["O", 0.01, -0.03, -2.77], ["Mg", -3.22, 0.03, 0.09], ["Zn", -1.61, 2.79, 0.1], ["Mg", 3.22, 0.03, 0.09], ["Zn", 1.61, 2.79, 0.1], ["Zn", -1.61, -2.79, 0.09], ["Zn", 1.62, -2.79, 0.09], ["Zn", -1.65, 0.95, -2.6], ["Zn", 1.66, 0.95, -2.6], ["Mg", 0.0, -1.95, -2.65], ["Zn", 1.61, 0.92, 2.82], ["Zn", -1.61, 0.92, 2.83], ["Mg", 0.0, -1.86, 2.83]]}}}, "notes": {"on all the methods": ["Charges from +2 to 0 were calculated, in a supercell of 64 atoms whose images lie 10.0 Å apart. There, at one mean-value k-point, away from Γ, VASP relaxed 36 defect structures with PBEsol, and then, with r²SCAN, the best at each charge that the defect held. A relaxation stops, often at its first step in the second functional, once it is predicted to gain under 4 meV more in the first or 8 meV in the second (16 after its first step), and that gain is counted. One that runs out of steps may have up to 50 meV left. The size correction (after Kumagai and Oba) uses a static permittivity of 6.5 to 7.7 by axis. Of the structures in PBEsol, 20 began from random distortions, at charges of +2, +1 and 0. Where PBEsol left other forms near the best there, the lowest few were relaxed in r²SCAN too. Last, three in PBEsol began from the best structure of a nearby charge. That stage found no clearly lower state that is counted. Since the first supercell's size can decide between close structures, one more of them, at a charge of 0, was relaxed in r²SCAN in a larger one too. No clearly lower state came of that.", "No run was made at a negative charge, since the search stops where PBEsol shows no level of the defect's own for more electrons, so such a state isn't ruled out.", "Only the nearest neighbours are listed, so longer bonds may be left out.", "Every value leaves out spin–orbit coupling, which in r²SCAN hardly changes the host's gap.", "The host was relaxed with its symmetry kept. On a coarser k-mesh that both codes took, VASP's gap with the supercell's PAW files differs from our DFT code's in HSE06 by −0.040 eV (−1.0%), and in DD-RSH-CAM by −0.059 eV (−1.0%). The conduction-band bottom is set by our DFT code's gap, so depths below it from VASP's cells would change by as much against VASP's own.", "DD-RSH-CAM's share of exact exchange comes from the electronic permittivity in r²SCAN, and wasn't made self-consistent. Fitted to the screening in the random-phase approximation on r²SCAN's bands, its inverse range is 1.39 Å⁻¹.", "The search can still miss a lower structure. In 91 settled defects of a random sample, twelve further random starting structures at each charge that they held lowered the least energy at some Fermi level by over 0.1 eV in 11, in r²SCAN's first supercell. The median of those falls was 0.4 eV (17% of the gap), and the largest 1.9 eV. Counting unstable charges too, 27 of 424 states fell by over 0.1 eV. This record's values include no such further random structures.", "To scale any error here, 0.1 eV is 2.6% of this crystal's gap in HSE06. The tests and other runs of ours that the methods' notes cite mostly used earlier builds of the programs."], "on r²SCAN": ["Aligned by the mean electrostatic potential, HSE06's valence-band top lies 0.92 eV below r²SCAN's, and its conduction-band bottom 0.29 eV above r²SCAN's, whose gap is 2.66 eV with the supercell's settings. Unless it is said below, a deep level stays put while those edges move, so its depth changes by that edge's shift.", "With r²SCAN, VASP also relaxed the states that are stable or nearly so in a larger supercell, of 160 atoms whose images lie 13.1 Å apart, and corrected them likewise. That changed their energies by −0.04 eV at +2 and +0.09 eV at 0. The results include those changes, while the structures are the first cell's. Any other charge takes the change of the nearest one that was repeated. Counting from the valence-band top, the first cell alone gave (+2/0) unsettled at 3.16 eV.", "The level (+2/+1) isn't settled: at a charge of +1, the search for a trapped electron found, as its lowest, one that has at most a quarter of its orbital on any one atom, and whose depth this method can't give. Such a carrier can still be a small polaron that one atom shares with its neighbours. By r²SCAN or r²SCAN+rVV10, with the self-interaction taken out, most that we examined had over two thirds of their orbital on seven atoms. Whatever that state's energy, the charges +2 and 0 cross 3.22 eV above the valence-band top and 0.64 eV below the conduction-band bottom.", "At a charge of +2, it has 4 O at 1.79 Å, where Mg had 4 O at 1.97 Å. At a charge of 0, it has 3 O at 1.95 Å, where Mg had 4 O at 1.97 Å (of which 1 O is now 2.77 Å away), and one O atom has moved 0.9 Å away from the defect's site.", "These energies put the crystal 51 meV per atom above its competing phases of other formulas, so it is taken as level with them, which narrows the chemical potentials' range or fixes them.", "These further numbers aren't settled. A state at a charge of +1 isn't counted, since a carrier might trap itself more deeply. If it is counted, then by r²SCAN's own states, at +2, +1 and 0, the metastable (+2/+1) lies 0.22 eV below the conduction-band bottom. A carrier in a wide orbital is counted from its band edge there, and moves with it from r²SCAN to HSE06. The energy of an electron in a wide orbital depends on the cell. At its one k-point, the perfect crystal's lowest empty level lies 0.85 eV above the conduction-band bottom. At a charge of +1 the search for a trapped electron found one that is bound by 0.93 eV, but only 23% of it lies on its leading atom. The distortion that traps the electron costs 0.94 eV, so that its light would peak at 2.00 eV.", "Whether a charge more negative than +1 is stable isn't known, since that turns on an energy that this method can't give.", "These numbers aren't settled, and are only for information. The charges that came out stable are +2 and 0. With the Fermi level at the valence-band top, the formation energy came out at −1.44 eV or less at a charge of +1 and 1.38 eV at 0. A bound isn't a run's energy, but that of the next charge with a weakly bound carrier added. Counted from the valence-band top, the runs put the level (+2/0) at 3.22 eV.", "O₂ is taken as no richer than at 1000 K and 1 bar, and all else is at 0 K. With the Fermi level less than 2.53 eV above the valence-band top its energy is below zero, so it would form until it had pushed the Fermi level back. No growth is in equilibrium with so unstable a crystal. ", "HSE06 often makes so wide a gap too narrow, by a few tenths of an eV or, in the widest, by over 2 eV, so levels may lie further from one edge or both than is given, and one just inside the true gap may be missed. The edges' error also passes into the formation energies of charged states, and of those with a shallow or localised carrier.", "The chemical potentials rest on energies at 0 K in r²SCAN, by our DFT code, of the elements, the host and any competing phases, each relaxed within its symmetry and searched for lower magnetic states in small cells. Those phases were picked from lists of known and predicted crystals by earlier calculations and learned potentials' estimates, so one may have been missed. Unmeasured cells that seem to be only the host with a little of the guest weren't counted.", "The potentials depend on a compound of which our lists have no measured structure. If it isn't really so stable, the defect would usually cost less."], "on HSE06": ["Our DFT code then relaxed the perfect cell and three of the defect's structures in HSE06, on the same lattice. The perfect cell's atoms moved by up to 0.01 Å, which gained 0.01 eV, and the defect's structures were given the same moves beforehand. The valence-band top and the gap of 3.87 eV are HSE06's by our DFT code for the crystal's own cell, whose atoms were relaxed likewise, but on a k-mesh and with its symmetry kept. That hardly changed the gap.", "At each structure's end our DFT code searched for a lower electronic state, with the net spin free. The atoms were held in that search, so it can miss a state that is lower only once they have moved. For the states that count it found none more than 0.03 eV lower.", "With r²SCAN, VASP also relaxed the states that are stable or nearly so in a larger supercell, of 160 atoms whose images lie 13.1 Å apart, and corrected them likewise. That changed their energies by −0.04 eV at +2 and +0.09 eV at 0. HSE06 wasn't run in that cell, and its energies at those charges are given the same changes. Any other charge takes the change of the nearest one that was repeated.", "As the Fermi level rises through the gap, the defect's charge seems to go from +2 to 0. (+2/0) isn't settled: at a charge of +1, the search for a trapped electron found, as its lowest, one that has at most a quarter of its orbital on any one atom, and whose depth this method can't give. Such a carrier can still be a small polaron that one atom shares with its neighbours. By r²SCAN or r²SCAN+rVV10, with the self-interaction taken out, most that we examined had over two thirds of their orbital on seven atoms. Whatever that state's energy, the charges +2 and 0 cross 3.41 eV above the valence-band top and 0.46 eV below the conduction-band bottom. The charge of 0 may not be stable at all, since the state at a charge of +1 may lie lower. No negative state was found to be stable in the gap.", "Counting from the valence-band top, the study from r²SCAN's energies, in the same gap, has (+2/0) unsettled at 3.22 eV. Not all of that study's levels are settled.", "At a charge of +2, it has 4 O at 1.77 Å, where Mg had 4 O at 1.97 Å. At a charge of 0, it has 3 O at 1.92 Å, where Mg had 4 O at 1.97 Å (of which 1 O is now 2.80 Å away), and one O atom has moved 0.9 Å away from the defect's site.", "The defect's own relaxation in HSE06 gained 0.03 eV at +2 and 0.03 eV at 0.", "These further numbers aren't settled. A state at a charge of +1 isn't counted, since a carrier is held only weakly or loosely, and a distortion that wasn't calculated might trap it. If it is counted, then by HSE06's own states, at +2, +1 and 0, the metastable (+2/+1) lies 0.28 eV below the conduction-band bottom, and the uncounted state at a charge of +1 misses being stable by 0.18 eV. The energy of an electron in a wide orbital depends on the cell. At its one k-point, the perfect crystal's lowest empty level lies 0.88 eV above the conduction-band bottom, and the electron gains up to 0.17 eV by exchange with itself.", "HSE06 often makes so wide a gap too narrow, by a few tenths of an eV or, in the widest, by over 2 eV, so levels may lie further from one edge or both than is given, and one just inside the true gap may be missed."], "on DD-RSH-CAM": ["Our DFT code then relaxed the perfect cell and three of the defect's structures in DD-RSH-CAM, on the same lattice. The perfect cell's atoms moved by up to 0.01 Å, which gained 0.01 eV, and the defect's structures were given the same moves beforehand. The valence-band top and the gap of 5.73 eV are DD-RSH-CAM's by our DFT code for the crystal's own cell, whose atoms were relaxed likewise, but on a k-mesh and with its symmetry kept. That widened the gap by 0.01 eV. DD-RSH-CAM's share of exact exchange falls from 100% at short range to 30% at long range, which is the inverse of the crystal's electronic permittivity, and is half way between at 0.3 Å.", "At each structure's end our DFT code searched for a lower electronic state, with the net spin free. The atoms were held in that search, so it can miss a state that is lower only once they have moved. For the states that count it found none more than 0.03 eV lower.", "With r²SCAN, VASP also relaxed the states that are stable or nearly so in a larger supercell, of 160 atoms whose images lie 13.1 Å apart, and corrected them likewise. That changed their energies by −0.04 eV at +2 and +0.09 eV at 0. DD-RSH-CAM wasn't run in that cell, and its energies at those charges are given the same changes. Any other charge takes the change of the nearest one that was repeated.", "As the Fermi level rises through the gap, the defect's charge seems to go from +2 to 0. (+2/0) isn't settled: at a charge of +1, the search for a trapped electron found, as its lowest, one that has at most a quarter of its orbital on any one atom, and whose depth this method can't give. Such a carrier can still be a small polaron that one atom shares with its neighbours. By r²SCAN or r²SCAN+rVV10, with the self-interaction taken out, most that we examined had over two thirds of their orbital on seven atoms. Whatever that state's energy, the charges +2 and 0 cross 4.90 eV above the valence-band top and 0.83 eV below the conduction-band bottom. The charge of 0 may not be stable at all, since the state at a charge of +1 may lie lower. No negative state was found to be stable in the gap.", "Counting from the valence-band top, the study from r²SCAN's energies, in HSE06's gap of 3.9 eV, has (+2/0) unsettled at 3.22 eV. Not all of that study's levels are settled.", "At a charge of +2, it has 4 O at 1.76 Å, where Mg had 4 O at 1.97 Å. At a charge of 0, it has 3 O at 1.90 Å, where Mg had 4 O at 1.97 Å (of which 1 O is now 2.89 Å away), and one O atom has moved 0.9 Å away from the defect's site.", "The defect's own relaxation in DD-RSH-CAM gained 0.06 eV at +2 and 0.08 eV at 0.", "These further numbers aren't settled. A state at a charge of +1 isn't counted, since a carrier is held only weakly or loosely, and a distortion that wasn't calculated might trap it. If it is counted, then by DD-RSH-CAM's own states, at +2, +1 and 0, the metastable (+2/+1) lies 0.67 eV below the conduction-band bottom, and the uncounted state at a charge of +1 misses being stable by 0.16 eV. The energy of an electron in a wide orbital depends on the cell. At its one k-point, the perfect crystal's lowest empty level lies 0.90 eV above the conduction-band bottom, and the electron gains up to 0.57 eV by exchange with itself.", "In our tests on oxides of Zn, Cd or main-group metals, DD-RSH-CAM's gap was usually wider than the measured one, in nine of them by 0.7 eV on average. So this gap may be too wide, and levels may lie nearer one edge or both than is given."]}, "run_times": ["HSE06 single point, with a search for lower states, in our DFT code (64 atoms): 159 s on 8 vCPUs (AMD EPYC).", "HSE06 relaxation, with a search for lower states, in our DFT code, 4 runs (64 atoms): 133 to 1,464 s each on 8 vCPUs (AMD EPYC, Intel Xeon).", "HSE06 band edges of the host in our DFT code (8 atoms): 12 s on 16 vCPUs (AMD EPYC).", "HSE06 relaxation of the host's own cell in our DFT code (8 atoms): 16 s on 8 vCPUs (AMD EPYC).", "HSE06 band edges of the host in our DFT code (8 atoms): 24 s on 8 vCPUs (AMD EPYC).", "DD-RSH-CAM single point, with a search for lower states, in our DFT code (64 atoms): 240 s on 8 vCPUs (AMD EPYC).", "DD-RSH-CAM relaxation, with a search for lower states, in our DFT code, 4 runs (64 atoms): 191 to 2,313 s each on 8 vCPUs (AMD EPYC, Intel Xeon).", "DD-RSH-CAM band edges of the host in our DFT code (8 atoms): 14 s on 16 vCPUs (AMD EPYC).", "DD-RSH-CAM relaxation of the host's own cell in our DFT code (8 atoms): 81 s on 8 vCPUs (Intel Xeon).", "DD-RSH-CAM band edges of the host in our DFT code (8 atoms): 54 s on 8 vCPUs (Intel Xeon).", "HSE06 single point of a reference in our DFT code, 2 runs (2 atoms): 20 to 24 s each on 8 vCPUs (AMD EPYC).", "r²SCAN single point, with a search for lower states, in our DFT code, 3 runs (64 atoms): 29 to 155 s each on 8 vCPUs (AMD EPYC, Intel Xeon).", "r²SCAN single point of a reference in our DFT code, 2 runs (2 atoms): 4 s each on 8 vCPUs (AMD EPYC)."]}